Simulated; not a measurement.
{"formula": "CaZrCl6", "space_group": "P-31c", "property": "band gap", "method": {"name": "HSE06, without phonons or spin–orbit coupling, but for the values that name the coupling", "program": "dft"}, "notes": ["HSE06's band edges were sought on its k-mesh, at points where the ground state's bands lie at or near their edges, and where its own levels pointed to a narrower gap. So a place that symmetry doesn't fix is usually taken from those bands, and is only rough.", "Coordinates of k are in the reciprocal axes of the conventional cell."], "values": {"band_gap_eV": 4.85, "gap_type": "indirect", "valence_top_at": "near k = (0.14, 0, 0)", "conduction_bottom_at": "M", "least_direct_gap_eV": 4.92, "least_direct_gap_at": "M", "band_gap_with_spin_orbit_eV": 4.82}, "structure": {"cell": {"a": 6.397, "c": 11.93}, "sites": [["Ca", "2b", 0, 0, 0], ["Zr", "2c", "1/3", "2/3", 0.25], ["Cl", "12i", 0.0111, 0.3557, 0.1311]], "relaxed_in": "r²SCAN+rVV10", "starting_structure": "a calculated one, made by putting other elements into a structure from the Materials Project or the Crystallography Open Database and relaxing it with the learned potential PET-OMat"}, "ground_state": {"method": "r²SCAN+rVV10", "program": "dft", "energy_above_hull_meV_per_atom": 5, "band_gap_eV": 3.95, "magnetic_order": "none"}, "notes_on_the_results": {"notes": ["The gap with spin–orbit coupling is HSE06's, less the 0.03 eV that the coupling takes from the gap in r²SCAN on this structure."], "on_the_method": {"known_error": "In our tests on ten ionic halides to which it gave 4 to 6 eV, HSE06 was 1.1 to 2.6 eV narrower than the measured band gap."}}, "run_times": {"this_property": ["HSE06 single point with band energies (16 atoms, 18 k-points, bands at 3 k-points): 21 s on 16 vCPUs (AMD EPYC).", "r²SCAN single point, 2 runs (16 atoms): 10 s (32 k-points) and 27 s (144 k-points) on 4 vCPUs (Intel Xeon).", "r²SCAN single point with band energies, 2 runs (16 atoms, 32 k-points): 10 s (bands at 39 k-points) and 10 s (bands at 34 k-points) on 16 vCPUs (Intel Xeon).", "r²SCAN single point with band energies (16 atoms, 32 k-points, bands at 23 k-points): 20 s on 4 vCPUs (Intel Xeon).", "r²SCAN+SOC single point with band energies (16 atoms, 32 k-points, with a search for the band edges over many further k-points): 15 s on 16 vCPUs (Intel Xeon).", "Together these used 19 vCPU-minutes.", "Of these, the runs added for a study of the band edges with spin–orbit coupling (methods run: r²SCAN, r²SCAN+SOC) used 13 vCPU-minutes.", "A calculation may also rest on runs that weren't added for it."]}}